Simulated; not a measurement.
{"formula": "YScZnAl", "space_group": "F-43m", "property": "Bader charges", "method": {"name": "r²SCAN, with Bader's analysis of the density", "program": "our DFT code", "known_error": "In our tests on over 100 crystals, our DFT code's and VASP's mean charges of an element differed by 0.01 e in the median, and by about 0.3 e at most, in perchlorates, where our DFT code's match a calculation with all the electrons."}, "notes": ["A Bader charge is not an oxidation state: in a salt it's usually smaller, and in an alloy it also counts how the atoms share the space.", "Our own script averages the atoms' charges, and gives any maximum of the density on a bond between two like atoms of a non-metal or metalloid to those atoms.", "Electrons between the atoms, as in an electride, count as an atom's unless the density has a maximum there."], "values": {"mean_charges_e": {"Y": 1.39, "Sc": 1.37, "Zn": -1.18, "Al": -1.59}, "mean_basin_volumes_Å3": {"Y": 16.9, "Sc": 13.3, "Zn": 24.5, "Al": 29.4}}, "structure": {"cell": {"a": 6.954}, "sites": [["Y", "4a", 0, 0, 0], ["Sc", "4b", 0.5, 0.5, 0.5], ["Zn", "4c", 0.25, 0.25, 0.25], ["Al", "4d", 0.75, 0.75, 0.75]], "relaxed_in": "r²SCAN", "starting_structure": "a calculated one from the Alexandria database"}, "ground_state": {"method": "r²SCAN", "program": "our DFT code", "energy_above_hull_meV_per_atom": 24, "magnetic_order": "none"}, "run_times": {"this_property": ["Our DFT code, r²SCAN single point with Bader charges (4 atoms, 14×14×14 k-mesh): 11 s on 4 vCPUs (AMD EPYC)."]}}